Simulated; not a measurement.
{"material": "amorphous SiO₂/largely crystalline HfO₂ with an oxide layer of 75% Ba and 25% B", "family": "dipole layers between amorphous silica and largely crystalline hafnia", "design": {"dopant": "B", "codopant": "Ba", "share": 75}, "added_cations_1e14_per_cm2": {"B": 1.81, "Ba": 5.44}, "method": "Learned potentials made this structure. NEP89 quenched the two films, and PET-MAD relaxed them, and then, with every mass set to 25 u, melted the middle of the stack at 5000 K, held it at 3200 K for 4.5 ps, cooled it to 1400 K in 9 ps and then to 100 K, and relaxed it. r²SCAN at 500 eV (PAW, Γ point, dipole correction) then relaxed it for up to 12 steps, towards 0.12 eV/Å. Atoms tagged 0 stayed where the potentials put them, and those tagged 2 moved as one body. The undoped stacks' and crystalline oxides' values were calculated beforehand in the DFT code, with the same PAW files. A threshold shift is the vacuum step of a blank, which is the same stack with a layer of HfO₂, less this stack's.", "check_against_measurements": "This method missed its check: for six elements, differences between mean shifts were 0.32 V off, where 0.25 was allowed and predicting no change gives 0.44. That supports a large change's direction, and not its size. The other quantities are unchecked. No measured shift was compared for B. No measured shift was compared for Ba.", "limits": "There is no silicon channel, gate metal or fixed charge, and the layer was put at the interface by hand. The potentials have no explicit long-range electrostatics. PET-MAD's energies favour large dipoles more than r²SCAN's do, so it probably exaggerates differences between layers. The slab's free faces can set its gap. The melt's height is fixed by an assumed volume for each oxide, which the added thickness mostly repeats.", "note": "This is one small glass. Its step scatters from glass to glass by 0.6 to 1.2 V, depending on the layer, so only the mean of many is a prediction. A state's shares are as the DFT code divides it among the atoms, and another division would give other shares.", "zero_of_the_shifts": "The blank only adds HfO₂ to HfO₂, which should shift nothing, yet its vacuum step lies 0.26 ± 0.05 V from that of the stack with no layer, for an unknown cause. So the zero of these shifts is unsure by about that much, and those from the blank were mostly more negative than the measured ones.", "threshold_shift_of_all_cells_V": {"mean": -1.201, "standard_error": 0.093, "cells": 127, "mean_from_the_stack_with_no_layer": -0.94}, "r2SCAN": {"vacuum_step_hafnia_less_silica_eV": -1.73, "slab_gap_eV": 3.651, "highest_filled_state_shares": {"Si": 0.04, "O": 0.92, "Hf": 0.0, "B": 0.0, "Ba": 0.03}, "lowest_empty_state_shares": {"Si": 0.0, "O": 0.41, "Hf": 0.58, "B": 0.01, "Ba": 0.0}, "threshold_shift_V": 0.357, "largest_force_left_eV_per_angstrom": 1.359, "dopants": {"B": {"effective_coordination_number": 2.89, "oxygen_bond_angstrom": 1.376, "share_of_its_oxygens_on_Si": 0.0, "share_of_its_oxygens_on_Hf": 0.83}, "Ba": {"effective_coordination_number": 5.22, "oxygen_bond_angstrom": 2.692, "share_of_its_oxygens_on_Si": 0.52, "share_of_its_oxygens_on_Hf": 0.44}}, "Si_O_Si_bridges": 45, "oxygens_on_one_Si": 6, "O_O_bonds": 0}, "structure_from_the_learned_potentials": {"cell_angstrom": [10.5, 10.5, 29.0], "elements": "Si Si Si O Si O Si O O O O Si Si Si Si O O Si O Si Si O O Si O Si O O Si O O Si O Si O Si Si O Si Si Si O O O O O O O O Si O O O O Si O O O O O O O O O O O O O O O O O O Hf Hf O O O O O O O O O Hf O O O O O O O O Hf O O O Hf O Hf O O Hf O Hf Hf Hf O O O Hf O O Hf Hf O O Hf O O Hf Hf O O O Hf Hf O O Hf Hf O Hf O O O O Hf Hf O O Hf O O O B O O O O O Ba O Ba B O Ba Ba Ba Ba O", "tags": "10111100011101110101110110100110100001000111000001010100100100000101011121111211211122212221211122121122112222222211222211212111121121211212122111111111111111111", "positions_angstrom": [[3.022, 6.794, 11.213], [4.583, 10.281, 5.976], [5.784, 5.96, 10.904], [2.634, 8.136, 11.994], [9.964, 10.341, 10.581], [8.166, 3.826, 10.006], [7.96, 3.932, 8.362], [3.571, 0.845, 5.219], [2.392, 4.998, 7.481], [1.324, 4.675, 16.804], [5.877, 6.817, 9.543], [8.672, 6.461, 11.843], [2.43, 1.911, 5.736], [4.121, 0.561, 11.18], [4.621, 3.228, 10.212], [3.205, 0.737, 9.808], [4.439, 0.126, 7.579], [1.857, 4.193, 11.06], [9.932, 1.533, 7.235], [8.329, 3.631, 11.659], [0.364, 2.423, 11.085], [5.319, 10.069, 11.125], [4.771, 2.489, 8.757], [3.161, 9.201, 13.202], [5.682, 4.387, 10.531], [3.667, 1.329, 8.381], [3.081, 6.706, 9.602], [2.744, 3.464, 5.307], [8.448, 7.494, 6.533], [7.017, 6.361, 11.858], [3.136, 0.206, 12.471], [3.612, 7.319, 6.264], [1.881, 5.679, 11.711], [7.721, 10.218, 5.795], [0.664, 5.128, 5.615], [2.115, 6.365, 8.312], [6.062, 6.389, 8.002], [9.458, 2.44, 11.856], [2.249, 4.91, 5.856], [8.604, 1.15, 8.088], [9.87, 1.815, 5.631], [3.196, 3.996, 10.223], [0.039, 9.009, 9.816], [8.978, 6.952, 10.316], [9.361, 3.34, 5.294], [0.924, 1.578, 5.166], [7.606, 2.42, 7.904], [9.434, 7.773, 7.811], [8.337, 8.736, 5.493], [10.034, 7.573, 9.271], [4.711, 6.505, 7.142], [4.61, 2.157, 11.441], [7.852, 10.403, 7.408], [0.711, 0.93, 10.662], [9.651, 4.77, 6.037], [9.295, 4.494, 7.61], [0.678, 6.451, 9.027], [6.132, 10.405, 5.45], [3.072, 6.178, 5.207], [9.226, 4.954, 12.104], [4.128, 8.732, 5.677], [7.008, 7.414, 7.227], [8.808, 6.131, 5.703], [6.715, 4.896, 7.992], [2.352, 7.602, 7.273], [9.166, 7.401, 12.993], [8.712, 0.802, 5.052], [4.466, 6.319, 11.769], [2.51, 1.845, 7.363], [8.931, 0.671, 9.586], [7.203, 3.394, 12.754], [0.621, 3.697, 10.086], [8.612, 1.659, 23.875], [3.596, 6.922, 19.733], [8.187, 10.372, 19.828], [4.352, 3.378, 18.13], [9.467, 10.444, 18.11], [8.582, 3.41, 21.92], [7.356, 9.612, 15.305], [6.912, 10.457, 18.189], [0.927, 8.645, 23.948], [10.079, 6.863, 18.349], [7.246, 6.066, 18.692], [4.21, 1.676, 20.2], [4.736, 5.148, 22.405], [8.615, 8.652, 23.884], [8.579, 10.399, 21.928], [9.574, 3.412, 18.139], [5.856, 3.401, 22.108], [3.366, 1.652, 23.887], [8.585, 6.91, 21.919], [4.292, 0.193, 18.062], [0.612, 6.904, 22.119], [0.278, 1.743, 17.865], [1.55, 2.982, 12.148], [6.484, 1.817, 16.449], [3.368, 8.643, 23.875], [7.326, 6.901, 23.501], [1.444, 3.045, 19.112], [9.992, 5.156, 22.406], [2.616, 3.871, 14.946], [4.617, 5.12, 20.259], [7.32, 3.405, 23.501], [3.333, 6.881, 21.927], [8.468, 7.005, 19.822], [3.315, 10.268, 19.666], [9.992, 8.651, 22.418], [3.326, 10.404, 21.93], [3.327, 3.392, 21.921], [3.366, 5.139, 23.881], [9.992, 1.653, 22.413], [0.925, 1.654, 23.943], [0.922, 5.153, 23.939], [7.323, 10.403, 23.509], [5.696, 5.048, 17.903], [9.904, 8.731, 20.223], [0.604, 3.403, 22.122], [2.077, 10.399, 23.518], [6.176, 8.649, 23.932], [0.605, 10.4, 22.135], [3.263, 3.559, 19.789], [8.399, 3.202, 19.846], [6.171, 5.152, 23.93], [1.483, 0.267, 18.759], [8.612, 5.16, 23.872], [0.53, 4.858, 18.605], [5.724, 1.692, 18.42], [2.129, 5.447, 19.647], [6.882, 3.474, 18.578], [2.075, 6.895, 23.512], [0.466, 8.998, 18.536], [9.564, 1.542, 16.067], [4.735, 1.653, 22.411], [4.461, 6.683, 17.989], [6.173, 1.658, 23.934], [9.652, 1.624, 20.186], [4.477, 8.698, 20.312], [4.744, 8.647, 22.408], [7.939, 0.431, 16.517], [5.851, 10.402, 22.124], [7.362, 8.589, 20.016], [2.076, 3.399, 23.51], [5.858, 6.897, 22.11], [2.261, 8.376, 19.131], [9.573, 5.06, 20.244], [1.895, 3.628, 16.035], [1.56, 2.317, 16.435], [4.544, 8.82, 13.885], [9.429, 10.113, 12.041], [6.054, 4.897, 16.032], [9.522, 6.229, 16.077], [4.938, 3.21, 14.266], [0.139, 8.306, 16.634], [5.099, 8.739, 16.373], [10.002, 7.117, 16.905], [1.934, 9.219, 14.251], [0.652, 0.855, 13.954], [0.813, 6.879, 14.176], [8.35, 4.036, 15.506], [7.062, 9.244, 12.74], [7.052, 1.564, 20.095]]}, "structure_after_r2SCAN": {"cell_angstrom": [10.5, 10.5, 29.0], "elements": "Si Si Si O Si O Si O O O O Si Si Si Si O O Si O Si Si O O Si O Si O O Si O O Si O Si O Si Si O Si Si Si O O O O O O O O Si O O O O Si O O O O O O O O O O O O O O O O O O Hf Hf O O O O O O O O O Hf O O O O O O O O Hf O O O Hf O Hf O O Hf O Hf Hf Hf O O O Hf O O Hf Hf O O Hf O O Hf Hf O O O Hf Hf O O Hf Hf O Hf O O O O Hf Hf O O Hf O O O B O O O O O Ba O Ba B O Ba Ba Ba Ba O", "tags": "10111100011101110101110110100110100001000111000001010100100100000101011121111211211122212221211122121122112222222211222211212111121121211212122111111111111111111", "positions_angstrom": [[2.966, 6.752, 11.19], [4.583, 10.281, 5.976], [5.745, 5.919, 10.896], [2.505, 8.087, 11.932], [9.814, 10.268, 10.608], [8.177, 3.807, 9.996], [7.96, 3.932, 8.362], [3.571, 0.845, 5.219], [2.392, 4.998, 7.481], [0.422, 4.941, 16.305], [5.873, 6.797, 9.553], [8.644, 6.433, 11.813], [2.43, 1.911, 5.736], [4.0, 0.53, 11.129], [4.593, 3.195, 10.205], [3.072, 0.792, 9.774], [4.439, 0.126, 7.579], [1.812, 4.105, 11.017], [9.932, 1.533, 7.235], [8.319, 3.588, 11.635], [0.384, 2.287, 11.257], [5.155, 10.0, 10.932], [4.771, 2.489, 8.757], [2.919, 9.212, 13.139], [5.643, 4.36, 10.521], [3.667, 1.329, 8.381], [3.093, 6.673, 9.587], [2.744, 3.464, 5.307], [8.448, 7.494, 6.533], [6.98, 6.296, 11.867], [3.03, 0.188, 12.402], [3.612, 7.319, 6.264], [1.844, 5.604, 11.656], [7.721, 10.218, 5.795], [0.664, 5.128, 5.615], [2.115, 6.365, 8.312], [6.062, 6.389, 8.002], [9.436, 2.406, 11.952], [2.249, 4.91, 5.856], [8.604, 1.15, 8.088], [9.87, 1.815, 5.631], [3.168, 3.968, 10.196], [-0.043, 8.958, 9.869], [8.936, 6.864, 10.277], [9.361, 3.34, 5.294], [0.924, 1.578, 5.166], [7.606, 2.42, 7.904], [9.434, 7.773, 7.811], [8.337, 8.736, 5.493], [10.003, 7.529, 9.272], [4.711, 6.505, 7.142], [4.558, 2.106, 11.411], [7.852, 10.403, 7.408], [0.616, 0.728, 11.001], [9.651, 4.77, 6.037], [9.295, 4.494, 7.61], [0.68, 6.439, 9.043], [6.132, 10.405, 5.45], [3.072, 6.178, 5.207], [9.191, 4.93, 12.112], [4.128, 8.732, 5.677], [7.008, 7.414, 7.227], [8.808, 6.131, 5.703], [6.715, 4.896, 7.992], [2.352, 7.602, 7.273], [9.102, 7.366, 12.985], [8.712, 0.802, 5.052], [4.424, 6.302, 11.767], [2.51, 1.845, 7.363], [8.978, 0.724, 9.575], [7.11, 3.41, 12.64], [0.581, 3.485, 10.126], [7.544, 2.343, 23.363], [2.564, 7.574, 19.2], [7.209, 11.075, 19.319], [3.36, 4.056, 17.615], [8.556, 11.188, 17.62], [7.514, 4.094, 21.409], [6.94, 10.261, 14.921], [6.02, 11.194, 17.64], [-0.141, 9.329, 23.436], [9.148, 7.713, 17.958], [6.242, 6.914, 17.989], [3.2, 2.378, 19.691], [3.668, 5.831, 21.893], [7.548, 9.336, 23.372], [7.511, 11.083, 21.417], [8.554, 4.046, 17.634], [4.788, 4.085, 21.596], [2.298, 2.336, 23.375], [7.517, 7.594, 21.407], [3.392, 0.838, 17.592], [-0.456, 7.588, 21.607], [-0.58, 2.446, 17.388], [1.622, 2.941, 12.182], [5.538, 2.517, 15.947], [2.3, 9.327, 23.363], [6.258, 7.585, 22.989], [0.376, 3.788, 18.687], [8.924, 5.84, 21.894], [2.034, 4.354, 14.719], [3.55, 5.802, 19.78], [6.252, 4.089, 22.989], [2.265, 7.565, 21.415], [7.434, 7.717, 19.282], [2.364, 10.948, 19.176], [8.924, 9.334, 21.906], [2.258, 11.088, 21.418], [2.259, 4.076, 21.409], [2.298, 5.822, 23.369], [8.925, 2.337, 21.901], [-0.143, 2.338, 23.431], [-0.145, 5.837, 23.427], [6.256, 11.087, 22.997], [4.748, 5.698, 17.283], [8.848, 9.461, 19.752], [-0.464, 4.087, 21.61], [1.009, 11.083, 23.006], [5.109, 9.332, 23.421], [-0.463, 11.084, 21.623], [2.243, 4.255, 19.256], [7.411, 3.88, 19.342], [5.103, 5.836, 23.418], [0.535, 0.979, 18.378], [7.545, 5.844, 23.36], [-0.546, 5.562, 17.961], [4.744, 2.382, 17.914], [1.075, 6.17, 18.982], [5.854, 4.225, 18.168], [1.008, 7.579, 23.0], [-0.507, 9.737, 18.133], [8.788, 2.278, 15.61], [3.667, 2.336, 21.899], [3.414, 7.261, 17.455], [5.105, 2.342, 23.422], [8.633, 2.291, 19.734], [3.484, 9.343, 19.797], [3.676, 9.331, 21.896], [7.121, 1.254, 16.029], [4.783, 11.086, 21.612], [6.334, 9.299, 19.448], [1.008, 4.083, 22.998], [4.79, 7.581, 21.598], [1.282, 9.086, 18.638], [8.509, 5.755, 19.682], [1.212, 3.939, 15.679], [0.951, 2.637, 16.078], [4.289, 8.819, 13.857], [8.985, 9.981, 11.924], [5.212, 5.499, 15.463], [9.075, 6.664, 15.867], [4.182, 3.453, 13.918], [-0.689, 9.041, 16.159], [4.631, 9.265, 16.3], [9.278, 7.822, 16.502], [1.655, 9.191, 14.142], [-0.386, 0.248, 14.057], [0.782, 6.696, 14.175], [7.622, 4.724, 14.861], [6.665, 9.057, 12.633], [6.044, 2.242, 19.576]]}, "run_times": ["melt and quench of 2 cells with the learned potential PET-MAD, 64 runs (161 atoms): 2,412 to 5,776 s each on 4 vCPUs (AMD EPYC, Intel Xeon).", "r²SCAN relaxation, 127 runs (161 atoms): 145 to 1,361 s each on 16 vCPUs (AMD EPYC, Intel Xeon).", "HSE06 single point, 4 runs (161 atoms): 415 to 1,049 s each on 16 vCPUs (AMD EPYC, Intel Xeon)."]}